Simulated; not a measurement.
{"formula": "CaB2N2H10", "space_group": "C2", "property": "Bader charges", "method": {"name": "r²SCAN+rVV10, with Bader's analysis of the density", "program": "our DFT code", "known_error": "In our tests on over 100 crystals, our DFT code's and VASP's mean charges of an element differed by 0.01 e in the median, and by about 0.3 e at most, in perchlorates, where our DFT code's match a calculation with all the electrons."}, "notes": ["Sites are numbered by element in the order of the structure's list, and are given only where an element's atoms differ by 0.05 e or more.", "A Bader charge is not an oxidation state: in a salt it's usually smaller, and in an alloy it also counts how the atoms share the space.", "Our own script averages the atoms' charges, and gives any maximum of the density on a bond between two like atoms of a non-metal or metalloid to those atoms.", "The remaining notes are on the crystal's structure and ground state.", "The gap in r²SCAN+rVV10 is typically 20 to 30% too narrow, by our tests."], "values": {"mean_charges_e": {"Ca": 1.59, "B": 1.95, "N": -1.5, "H": -0.25}, "charges_of_unlike_sites_e": {"H1": -0.66, "H2": 0.38, "H3": -0.66, "H4": -0.67, "H5": 0.37}, "mean_basin_volumes_Å3": {"Ca": 12.6, "B": 2.9, "N": 15.3, "H": 7.1}}, "structure": {"cell": {"a": 9.037, "b": 4.201, "c": 6.316, "beta": 93.45}, "sites": [["Ca", "2a", 0, 0, 0], ["B", "4c", 0.1713, 0.5087, 0.2168], ["N", "4c", 0.1679, 0.098, 0.7147], ["H", "4c", 0.0746, 0.6628, 0.3026], ["H", "4c", 0.1356, -0.0133, 0.5767], ["H", "4c", 0.1515, 0.2281, 0.2593], ["H", "4c", 0.1474, 0.5388, 0.0211], ["H", "4c", 0.1569, 0.3338, 0.6812]], "relaxed_in": "r²SCAN+rVV10", "starting_structure": "a calculated one from the Materials Project"}, "ground_state": {"method": "r²SCAN+rVV10", "program": "our DFT code", "energy_above_hull_meV_per_atom": 37, "magnetic_order": "none"}, "run_times": {"this_property": ["Our DFT code, r²SCAN+rVV10 single point with Bader charges (15 atoms, 320 k-points): 8 s on 16 vCPUs (AMD EPYC)."]}}